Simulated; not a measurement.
{"formula": "TlCu6S4", "space_group": "I4/mmm", "property": "electric field gradients and quadrupole couplings", "method": {"name": "r²SCAN", "program": "dft", "known_error": "In our tests on 74 crystals, 83 quadrupole couplings of various elements lay typically 10% from the measured ones, and within 25% four times in five, though small ones can be far off."}, "notes": ["The gradients are for atoms at rest. Vzz is the tensor's principal value of largest size. A coupling is the size of eQVzz/h, for the isotope's tabulated quadrupole moment Q (Stone, IAEA, INDC(NDS)-0833, 2021). A site's number counts its element's sites in the structure's order.", "Spin–orbit coupling is left out, which can move the gradients at and beside Tl. In our tests it moved some heavy elements' by next to nothing, and Bi's in Bi₂Se₃ by over half.", "We haven't compared a gradient at Tl with measurement, so the known error doesn't cover it."], "values": {"sites": {"Tl": {"Vzz_1e21_V_per_m2": -0.15, "asymmetry": 0.0}, "Cu1": {"Vzz_1e21_V_per_m2": 0.74, "asymmetry": 0.0, "Vzz_axis": "along c", "isotope": "63Cu", "quadrupole_coupling_size_MHz": 3.92, "highest_NQR_line_MHz": 1.96}, "Cu2": {"Vzz_1e21_V_per_m2": -4.67, "asymmetry": 0.43, "Vzz_axis": "at right angles to c", "isotope": "63Cu", "quadrupole_coupling_size_MHz": 24.8, "highest_NQR_line_MHz": 12.8}, "S1": {"Vzz_1e21_V_per_m2": null}, "S2": {"Vzz_1e21_V_per_m2": -0.93, "asymmetry": 0.0, "isotope": "33S", "quadrupole_coupling_size_MHz": 1.56, "highest_NQR_line_MHz": 0.778}}}, "structure": {"cell": {"a": 3.893, "c": 24.2}, "sites": [["Tl", "2a", 0, 0, 0], ["Cu", "4d", 0, 0.5, 0.25], ["Cu", "8g", 0, 0.5, 0.13], ["S", "4e", 0, 0, 0.1944], ["S", "4e", 0, 0, 0.4183]], "relaxed_in": "r²SCAN", "starting_structure": "a calculated one from the Materials Project"}, "ground_state": {"method": "r²SCAN", "program": "dft", "energy_above_hull_meV_per_atom": 23, "magnetic_order": "none"}, "notes_on_the_results": {"notes": ["In 10²¹ V/m², Vzz comes out as +0.15 (asymmetry 0.00) at S1. That isn't given as a value, since it changes much with the k-points.", "By Löwdin's projections, Cu1's d orbitals hold 9.79 electrons, and dxy + dx²−y² − (dxz + dyz)/2 − dz² is 0.00, with z along the axis of Vzz; Cu2's d orbitals hold 9.78 electrons, and dxy + dx²−y² − (dxz + dyz)/2 − dz² is +0.03, with z along the axis of Vzz. These counts move charge from anions to cations, so they compare only between sites with like neighbours, and to about 0.03 electron. A positive imbalance makes Vzz more positive, but uneven p orbitals, which aren't counted, often outweigh it.", "At Tl and S2, a coarser mesh of k-points may change the gradient by up to a quarter, or by 0.04 × 10²¹ V/m² where it is small.", "The remaining notes are on the crystal's structure and ground state.", "The ground state's Fermi level lies about 0.4 eV below a gap of about 1.0 eV, with 1 hole between them for every 11 atoms."]}, "run_times": {"this_property": ["r²SCAN single point with electric field gradients (11 atoms, 1,024 k-points): 12 s on 16 vCPUs (AMD EPYC).", "r²SCAN single point with electric field gradients (11 atoms, 484 k-points): 24 s on 4 vCPUs (AMD EPYC).", "r²SCAN single point (11 atoms, 484 k-points): 31 s on 4 vCPUs (AMD EPYC).", "Together these used 6.9 vCPU-minutes."]}}